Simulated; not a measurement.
{"formula": "C12H13ClO", "space_group": "Cc", "property": "spin–orbit splittings at the band edges", "method": {"name": "r²SCAN with spin–orbit coupling", "program": "dft", "known_error": "In our tests on 11 semiconductors with no atom heavier than tellurium, r²SCAN's split-off energies were typically 5% under the measured ones (in Carrier and Wei, arXiv:cond-mat/0403409), while its gaps are usually too narrow, and its spin splittings have had only one test against measurement (Sakano et al., arXiv:1205.3005)."}, "notes": ["The bands, and so the gap, were made self-consistent with spin–orbit coupling, with no atom moved.", "Coordinates of k are in the reciprocal axes of the conventional cell.", "The remaining notes are on the crystal's structure and ground state.", "In a crystal of molecules, the gap in r²SCAN+rVV10 was typically 35 to 45% narrower than by G₀W₀ in our tests."], "structure": {"cell": {"a": 11.262, "b": 18.652, "c": 5.808, "beta": 119.13}, "sites": [["C", "4a", 0, 0.0656, 0], ["C", "4a", 0.0373, 0.1376, 0.6182], ["C", "4a", 0.0486, 0.3235, 0.7914], ["C", "4a", 0.0661, 0.4268, 0.5251], ["C", "4a", 0.1296, 0.0815, 0.0421], ["C", "4a", 0.1318, 0.3593, 0.6826], ["C", "4a", 0.1491, 0.1166, 0.8517], ["C", "4a", 0.221, 0.316, 0.619], ["C", "4a", 0.2877, 0.3536, 0.8349], ["C", "4a", 0.3469, 0.2418, 0.4995], ["C", "4a", 0.3884, 0.4138, 0.2641], ["C", "4a", 0.4047, 0.3767, 0.0708], ["H", "4a", 0.026, 0.3614, 0.909], ["H", "4a", 0.0526, 0.1654, 0.4709], ["H", "4a", 0.0431, 0.4649, 0.6411], ["H", "4a", 0.1017, 0.2776, 0.9147], ["H", "4a", 0.1329, 0.4528, 0.4636], ["H", "4a", 0.2512, 0.1266, 0.8858], ["H", "4a", 0.2866, 0.4254, 0.2296], ["H", "4a", 0.3273, 0.2046, 0.3415], ["H", "4a", 0.3955, 0.2139, 0.6889], ["H", "4a", 0.4108, 0.286, 0.5012], ["H", "4a", 0.4511, 0.1955, 0.1316], ["H", "4a", 0.4696, 0.0854, 0.8486], ["H", "4a", 0.4869, 0.4623, 0.6496], ["O", "4a", 0.2157, 0.2686, 0.4454], ["Cl", "4a", 0.27, 0.056, 0.3361]], "relaxed_in": "r²SCAN+rVV10", "starting_structure": "a measured one from the Crystallography Open Database"}, "values": {"r²SCAN_gap_without_the_coupling_eV": 3.08, "r²SCAN_gap_with_the_coupling_eV": 3.08, "valence_top_at": "near k = (0.51, 0.99, −0.44)", "conduction_bottom_at": "near k = (0.36, 0.97, −0.42)", "valence_spin_splitting_meV": 0, "conduction_spin_splitting_meV": 0}, "ground_state": {"method": "r²SCAN+rVV10", "program": "dft", "energy_above_hull_meV_per_atom": 256, "magnetic_order": "none"}, "notes_on_the_results": {"notes": ["Without the coupling, neither edge is a threefold level that lies clear of the other bands, so no split-off energy is given.", "Spins at the valence edge: the band's two branches lie within 1 meV of each other. The edge lies 0.184 Å⁻¹ from the zone-boundary point k = (0.5, 0.5, −0.5), where time reversal makes them meet, and 11 meV higher than the band there. That is more than the splitting, so the edge has been moved by something else, and no linear coefficient describes it.", "Spins at the conduction edge: the band's two branches lie within 1 meV of each other. The edge lies 0.187 Å⁻¹ from the zone-boundary point k = (0.5, 0.5, −0.5), where time reversal makes them meet, and 10.0 meV lower than the band there. That is more than the splitting, so the edge has been moved by something else, and no linear coefficient describes it."]}, "run_times": {"this_property": ["r²SCAN single point, 2 runs (54 atoms): 11 s (24 k-points) and 19 s (80 k-points) on 16 vCPUs.", "r²SCAN single point with band energies, 3 runs (54 atoms, 24 k-points): from 17 s (bands at 35 k-points) to 32 s (bands at 71 k-points) on 16 vCPUs (AMD EPYC), summing to 80 s.", "r²SCAN+SOC single point with band energies (54 atoms, 24 k-points, with a search for the band edges over many further k-points): 94 s on 16 vCPUs (AMD EPYC).", "Together these used 54 vCPU-minutes."]}}